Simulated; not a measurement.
{"formula": "YFe", "space_group": "P6_3/mmc", "property": "magnetic moments under pressure", "method": {"name": "r²SCAN+rVV10, from cells of slightly less and more volume with the shape and atoms relaxed, at 0 K", "program": "dft", "known_error": "In our tests of r²SCAN on three strongly magnetic metals, the net moment's fall with pressure was within 12% of the measured one in two of them, but three times too small in YFe₂, and in 29 crystals whose d ln m/d ln V was 1 or more, another meta-GGA found no magnetic order in half, and typically differed by a factor of two in the rest."}, "notes": ["Its molecules, chains or layers are only weakly bound to one another, so the modulus, and any slope per GPa, is rough.", "The remaining notes are on the crystal's structure and ground state.", "r²SCAN puts the magnetic metals Cr, Fe and Co too low in energy beside many of their compounds, so one that has been made can seem unstable, most of all where that element is among its competing phases.", "r²SCAN+rVV10 can give a metal moments that are too large, or that the real one lacks, and can choose the wrong order."], "caution": "The crystal's structure or ground state is in some doubt; see the notes after the results.", "values": {"log_moment_slope_with_log_volume": 0.73, "hydrostatic_bulk_modulus_GPa": 58.5}, "structure": {"cell": {"a": 3.85, "c": 14.294}, "sites": [["Y", "4f", "1/3", "2/3", 0.6142], ["Fe", "2b", 0, 0, 0.25], ["Fe", "2c", "1/3", "2/3", 0.25]], "relaxed_in": "r²SCAN+rVV10", "starting_structure": "a calculated one from the Alexandria database"}, "ground_state": {"method": "r²SCAN+rVV10", "program": "dft", "energy_above_hull_meV_per_atom": 161, "magnetic_order": "antiferromagnetic"}, "notes_on_the_results": {"notes": ["With 2% less and more volume (steps of 0.02 in ln V), and the shape and atoms relaxed, in the same magnetic order, the pressure changes by +1.23 and −1.11 GPa, which is a bulk modulus of 58.5 GPa. Each 1% of volume changes a by 0.26% and c by 0.48%.", "The integral of the spin density's size, which is 1.21 μB per atom, changes by −1.48% when squeezed and by +1.45% when stretched, so d ln m/d ln V is 0.73.", "The remaining notes are on the crystal's structure and ground state.", "Another structure of this formula, one built by analogy in space group Pnma, lies 26 meV per atom below the crystal."]}, "run_times": {"this_property": ["r²SCAN+rVV10 relaxation in a fixed cell, 5 runs (8 atoms, 676 k-points, spin-polarised): from 32 s (1 step) to 62 s (3 steps) on 16 vCPUs (Intel Xeon), summing to 4.0 min."]}}